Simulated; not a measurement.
{"reaction": "Si(OMe)4 + H2O → Si(OH)(OMe)3 + MeOH", "what": "Exchange of OMe in tetramethoxysilane with H2O, in the gas", "ligands": {"OMe": "methoxo", "OH": "hydroxo"}, "about": "Each species is calculated as one uncharged molecule in vacuum, in its lowest form found, whatever its form in a real solid, liquid or vapour. Molecules are chosen to fill series, and some have never been made.", "series": ["Exchange of OMe in M(OMe)4 with H2O, in the gas", "Exchange of X in Si(OMe)3X with H2O, in the gas", "Exchange of X in SiX4 with H2O, in the gas", "Exchange of OMe in Si(OMe)3Z with H2O, in the gas", "Exchange of OMe in Si(OMe)4 with a co-reactant, in the gas"], "method": {"program": "The DFT code, in Gaussian basis sets, with all electrons and scalar relativity (X2C).", "structures": "Shapes, conformers and spins were searched with the learned potential OrbMol-v2. The lowest few of each spin were then relaxed in PBE0-D3(BJ), which also gave the harmonic vibrations. That used x2c-TZVPPall on C and H, and the energies' basis on other atoms.", "energies": "Single points on those structures, each with a search for lower electronic states, in x2c-TZVPPall (quadruple zeta from K on) with added diffuse functions, and with no counterpoise correction. Open shells are unrestricted, and so is a singlet where that lowers it. Each species has the spin that is lowest in ωB97M-V, which is the main method. ωB97M(2) is a double hybrid.", "CCSD(T)": "On restricted Hartree–Fock orbitals, in x2c-TZVPPall, plus MP2's change on going to x2c-QZVPPall with added diffuse functions. Hf to Hg instead have cc-pwCVTZ-PP and cc-pwCVQZ-PP, with core potentials. The valence is correlated, with any shells just under it, and the rest is frozen. It isn't extrapolated to a complete basis.", "thermal_terms": "An ideal gas at 1 bar, of rigid rotors with PBE0-D3(BJ)'s unscaled harmonic vibrations. The entropy of modes under about 100 cm⁻¹ is damped by Grimme's formula. Only one conformer counts, so entropies and free energies of floppy molecules are rough. All the methods share these terms, and the spin–orbit shift.", "charges_and_bond_orders": "Intrinsic charges and spin populations come from the DFT code's own form of intrinsic atomic orbitals, and bond orders are Wiberg–Mayer indices in similar orbitals.", "spin_orbit_coupling": "Only degenerate radicals' first-order lowering is counted, from their PBE0 orbitals, or for a free atom from the DFT code's built-in PBE atom."}, "check_against_measurements": "This reaction counts as unchecked, as the check had too few cases like it. On 30 measured exchange enthalpies (nearly all the mean, per ligand, of replacing all of a centre's halides, methyls or hydrides with HF or water), ωB97M-V is off by a mean of 5 kJ/mol (11%), and passes the marks that were set beforehand.", "check_of_the_search": "Of 139 random reactions that were searched again, with 2.5 times the effort and other random starts, 0 of 263 species and 2 of 32 saddles came out over 4 kJ/mol lower. The largest fall in a barrier was 41 kJ/mol (13%). The reaction enthalpies moved by a mean of 0.1 kJ/mol (0.04%). That leaves out 1 whose repeat hadn't ended.", "products_less_reactants": {"enthalpy_at_298_K_kJ_per_mol": {"ωB97M-V": 3.5, "PBE0-D3(BJ)": 2.4, "r²SCAN-D4": 2.3, "ωB97M(2)": 3.7, "CCSD(T)": 4.6}, "agreement": "The 5 values leave its sign open, as at least one is within 4 kJ/mol of zero. They span 2 kJ/mol.", "its_parts_kJ_per_mol": {"ωB97M-V electronic energy": 2.8, "spin–orbit shift": 0.0, "PBE0-D3(BJ) zero-point energy": 3.8, "heating to 298 K": -3.1}, "PBE0-D3(BJ)_entropy_at_298_K_J_per_mol_K": 26, "ωB97M-V_Gibbs_energy_at_1_bar_kJ_per_mol": {"298 K": -4, "500 K": -11, "700 K": -19}, "D3(BJ)_dispersion's_part_of_PBE0's_value_kJ_per_mol": 4.0}, "barrier": {"path": "One step, in the reactant's spin, in which one molecule of the co-reactant binds to the centre, and passes a hydrogen to the leaving ligand's donor atom. No other mechanism was searched, and one may be faster. Any complex of the two reactants isn't calculated here. Where a Lewis acid meets a base such as NH3 or H2O, the barrier from their complex can be higher by 100 kJ/mol or more.", "search": "It's the lowest found in 40 tries with the learned potential OrbMol-v2, refined in PBE0-D3(BJ). Only the potential's own saddle, which lies close by, was followed downhill to both sides.", "check_against_measurements": "This kind of step is unchecked, as the check had no such case. A check on 9 measured activation energies (of β-hydride elimination from alkyls of B, Al and Ga, and of the decay of SiH4, Si2H6 and GeH4) missed its marks, as only 5 gave a saddle in PBE0. With ωB97M-V added for such saddles, 9 of the same cases give one, and ωB97M-V is off by a mean of 10 kJ/mol (6.3%), and most on Si2H6, whose saddle lies under its products. Its changes between like molecules are 83% off, and too few are clear for a verdict.", "from_the_separate_reactants_to_the_saddle_without_tunnelling": {"enthalpy_at_298_K_kJ_per_mol": {"ωB97M-V": 86.7, "PBE0-D3(BJ)": 82.8, "r²SCAN-D4": 76.7, "ωB97M(2)": 90.7, "CCSD(T)": 93.0}, "agreement": "The 5 values agree on its sign. They span 16 kJ/mol, or 19% of ωB97M-V's.", "its_parts_kJ_per_mol": {"ωB97M-V electronic energy": 90.6, "spin–orbit shift": 0.0, "PBE0-D3(BJ) zero-point energy": 4.3, "heating to 298 K": -8.2}, "PBE0-D3(BJ)_entropy_at_298_K_J_per_mol_K": -170, "ωB97M-V_Gibbs_energy_at_1_bar_kJ_per_mol": {"298 K": 137, "500 K": 170, "700 K": 201}, "D3(BJ)_dispersion's_part_of_PBE0's_value_kJ_per_mol": -10.3}, "saddle_in_PBE0-D3(BJ)": {"imaginary_wavenumber_cm⁻¹": 835, "breaking": [{"bond": "O–H", "length_Å": 1.289, "order": 0.34}, {"bond": "Si–O", "length_Å": 1.837, "order": 0.47}], "forming": [{"bond": "O–H", "length_Å": 1.128, "order": 0.47}, {"bond": "Si–O", "length_Å": 1.877, "order": 0.45}], "moving_hydrogen's_intrinsic_charge_e": 0.4, "centre's_intrinsic_charge_e": 1.76, "atoms_Å": "Si 0.000 0.000 0.000; C 2.234 0.795 1.304; O 1.407 0.882 0.176; H 2.679 -0.199 1.395; H 3.033 1.533 1.205; H 1.689 1.003 2.234; C -0.845 2.451 1.280; O -0.894 1.034 1.228; H -1.350 2.889 0.416; H 0.196 2.764 1.276; H -1.332 2.782 2.197; C 0.763 0.807 -2.483; O -0.226 0.316 -1.605; H 1.643 0.161 -2.498; H 0.330 0.837 -3.485; H 1.085 1.811 -2.200; C -0.097 -2.648 0.714; O 0.569 -1.418 0.582; H 0.639 -3.390 1.028; H -0.542 -2.973 -0.229; H -0.890 -2.597 1.463; O -1.791 -0.563 0.023; H -1.770 0.470 0.794; H -2.161 -0.427 -0.851"}}, "rates": {"method": "Transition-state theory for this one path, with no tunnelling or recrossing, for a free precursor molecule in 100 Pa of the co-reactant. It's capped where the step or its reverse would outrun the collisions of hard spheres 5 Å across. Where the two bind by over about 90 kJ/mol, most of the precursor can be held as their complex, and reacts more slowly than this. It's the forward rate alone, in the high-pressure limit, so a small molecule at a reactor's pressure can be far slower, and a surface far faster. The rates aren't checked against measurements, and an error of 10 kJ/mol changes one 8-fold at 300 °C. The methods share their entropies, whose error can be tenfold too, and isn't in the spread.", "200 °C": {"log10_of_the_rate_per_s": {"ωB97M-V": -8.3, "PBE0-D3(BJ)": -7.8, "r²SCAN-D4": -7.2, "ωB97M(2)": -8.7, "CCSD(T)": -9.0}, "spread_across_methods_in_powers_of_ten": 1.8, "in_ωB97M-V": {"set_by": "the saddle", "ΔH_kJ_per_mol": 86, "log10_of_the_prefactor_of_exp(−ΔH/RT)_per_s": 1.2}}, "300 °C": {"log10_of_the_rate_per_s": {"ωB97M-V": -6.5, "PBE0-D3(BJ)": -6.1, "r²SCAN-D4": -5.5, "ωB97M(2)": -6.8, "CCSD(T)": -7.0}, "spread_across_methods_in_powers_of_ten": 1.5, "in_ωB97M-V": {"set_by": "the saddle", "ΔH_kJ_per_mol": 87, "log10_of_the_prefactor_of_exp(−ΔH/RT)_per_s": 1.4}}, "400 °C": {"log10_of_the_rate_per_s": {"ωB97M-V": -5.1, "PBE0-D3(BJ)": -4.8, "r²SCAN-D4": -4.4, "ωB97M(2)": -5.4, "CCSD(T)": -5.6}, "spread_across_methods_in_powers_of_ten": 1.3, "in_ωB97M-V": {"set_by": "the saddle", "ΔH_kJ_per_mol": 87, "log10_of_the_prefactor_of_exp(−ΔH/RT)_per_s": 1.6}}}, "species": [{"species": "Si(OMe)4", "name": "tetramethoxysilane", "formula": "C4H12O4Si", "spin": "singlet", "starts_relaxed": {"by the learned potential": 32, "by DFT, until clearly higher": 1}, "in_PBE0-D3(BJ)": {"bonds_to_the_centre": [{"ligand": "OMe", "count": 4, "distances_Å": {"Si–O": 1.625}, "bond_order": 0.77, "relaxed_force_constant_N_per_m": 496, "ligand's_intrinsic_charge_e": -0.46}], "angles_degrees": {"O–Si–O": [107, 114]}, "centre's_charge_e": {"intrinsic": 1.83, "Bader": 3.27}, "dipole_moment_D": 0.0, "highest_filled_level_eV": -8.13, "orbital_gap_eV": 7.99, "zero_point_energy_kJ_per_mol": 451.4, "entropy_at_298_K_J_per_mol_K": 476, "strongest_harmonic_infrared_bands_[cm⁻¹,km/mol]": [[868, 283], [1152, 898], [1219, 412], [3028, 244], [3096, 116]], "atoms_Å": "Si 0.000 0.000 0.000; C 2.254 0.524 1.354; O 1.436 0.727 0.223; H 2.521 -0.530 1.464; H 3.165 1.108 1.223; H 1.755 0.857 2.269; C -1.751 1.790 0.959; O -1.168 0.507 1.010; H -2.524 1.841 1.726; H -2.206 1.977 -0.017; H -1.010 2.571 1.156; C 0.329 0.212 -2.653; O -0.486 0.353 -1.510; H 0.615 -0.832 -2.810; H -0.240 0.552 -3.518; H 1.237 0.815 -2.566; C -0.832 -2.526 0.340; O 0.218 -1.586 0.277; H -0.401 -3.501 0.571; H -1.360 -2.596 -0.615; H -1.551 -2.262 1.120"}}, {"species": "H2O", "name": "water", "formula": "H2O", "smiles": "O", "spin": "singlet"}, {"species": "Si(OH)(OMe)3", "name": "hydroxytrimethoxysilane", "formula": "C3H10O4Si", "spin": "singlet", "starts_relaxed": {"by the learned potential": 32, "by DFT, until clearly higher": 2}, "in_PBE0-D3(BJ)": {"bonds_to_the_centre": [{"ligand": "OH", "count": 1, "distances_Å": {"Si–O": 1.632}, "bond_order": 0.78, "relaxed_force_constant_N_per_m": 491, "ligand's_intrinsic_charge_e": -0.46}, {"ligand": "OMe", "count": 3, "distances_Å": {"Si–O": 1.623}, "bond_order": 0.77, "relaxed_force_constant_N_per_m": 499, "ligand's_intrinsic_charge_e": -0.46}], "angles_degrees": {"O–Si–O": [107, 115]}, "centre's_charge_e": {"intrinsic": 1.83, "Bader": 3.27}, "dipole_moment_D": 0.33, "highest_filled_level_eV": -8.17, "orbital_gap_eV": 7.97, "zero_point_energy_kJ_per_mol": 376.7, "entropy_at_298_K_J_per_mol_K": 452, "strongest_harmonic_infrared_bands_[cm⁻¹,km/mol]": [[800, 160], [899, 223], [1152, 604], [1220, 322], [3030, 179]], "atoms_Å": "Si 0.000 0.000 0.000; O 1.229 -0.260 -1.042; H 1.077 -0.899 -1.736; C -0.904 2.434 -0.679; O -1.122 1.049 -0.523; H -0.558 2.886 0.254; H -1.849 2.895 -0.967; H -0.165 2.632 -1.461; C -1.950 -1.578 0.938; O -0.744 -1.428 0.221; H -2.234 -2.629 0.907; H -2.749 -0.980 0.493; H -1.830 -1.279 1.984; C 1.769 0.111 2.014; O 0.645 0.642 1.346; H 2.025 0.784 2.833; H 2.626 0.029 1.341; H 1.552 -0.877 2.429"}}, {"species": "MeOH", "name": "methanol", "formula": "CH4O", "smiles": "CO", "spin": "singlet"}], "run_times": ["search over shapes, conformers and spins, with the learned potential OrbMol-v2, 4 runs (3 to 21 atoms): 13 to 108 s each on 4 vCPUs (AMD EPYC, Intel Xeon).", "PBE0-D3(BJ) relaxations and vibrations, in the DFT code, 2 runs (18 to 21 atoms): 52 to 80 s each on 8 vCPUs (AMD EPYC).", "single points in four functionals, with PBE0's charges and bond orders, in the DFT code, 3 runs (18 to 24 atoms): 54 to 137 s each on 8 vCPUs (AMD EPYC).", "PBE0-D3(BJ) relaxations and vibrations, in the DFT code, 2 runs (3 to 6 atoms): 7 to 16 s each on 4 vCPUs (AMD EPYC).", "single points in four functionals, with PBE0's charges and bond orders, in the DFT code, 2 runs (3 to 6 atoms): 13 to 20 s each on 4 vCPUs (AMD EPYC).", "CCSD(T) in a triple-zeta basis, and MP2 in a quadruple-zeta one, in the DFT code (21 atoms): 307 s on 32 vCPUs (AMD EPYC).", "CCSD(T) in a triple-zeta basis, and MP2 in a quadruple-zeta one, in the DFT code, 2 runs (3 to 6 atoms): 3 to 5 s each on 4 vCPUs (AMD EPYC).", "CCSD(T) in a triple-zeta basis, and MP2 in a quadruple-zeta one, in the DFT code (18 atoms): 167 s on 16 vCPUs (AMD EPYC).", "search for the saddle point, with the learned potential OrbMol-v2 (24 atoms): 475 s on 4 vCPUs (AMD EPYC).", "PBE0-D3(BJ) saddle search and vibrations, in the DFT code (24 atoms): 169 s on 8 vCPUs (AMD EPYC).", "CCSD(T) in a triple-zeta basis, and MP2 in a quadruple-zeta one, in the DFT code (24 atoms): 23 s on one H200."]}